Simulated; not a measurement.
{"formula": "C7H3KN2O6", "space_group": "C2/c", "property": "band gap under pressure", "method": {"name": "r²SCAN+rVV10, from cells of slightly less and more volume with the shape and atoms relaxed, at 0 K", "program": "dft", "known_error": "In our tests of r²SCAN on nine mostly stiff crystals without moments, the gap's dE/d ln V was on average 1.0 eV from the measured one and its dE/dP 7 meV per GPa, though a soft crystal's error per GPa can be many times that."}, "notes": ["The remaining notes are on the crystal's structure and ground state.", "The gap in r²SCAN+rVV10 is typically 20 to 30% too narrow, by our tests."], "caution": "Some of these results are doubtful; see the notes after them.", "structure": {"cell": {"a": 9.814, "b": 17.765, "c": 7.04, "beta": 135.28}, "sites": [["K", "4e", 0, 0.0441, 0.25], ["C", "4e", 0, 0.6258, 0.25], ["C", "4e", 0, 0.7844, 0.25], ["C", "4e", 0, 0.8698, 0.25], ["C", "8f", 0.0584, 0.2549, 0.969], ["C", "8f", 0.061, 0.333, 0.9666], ["O", "8f", 0.0264, 0.0984, 0.9332], ["O", "8f", 0.1292, 0.4427, 0.1962], ["O", "8f", 0.2082, 0.3371, 0.4066], ["N", "8f", 0.137, 0.3739, 0.2058], ["H", "4e", 0, 0.5649, 0.25], ["H", "8f", 0.1038, 0.2246, 0.1397]], "relaxed_in": "r²SCAN+rVV10", "starting_structure": "a measured one from the Crystallography Open Database"}, "values": {"gap_slope_with_pressure_meV_per_GPa": -33.1, "gap_slope_with_log_volume_eV": 0.53, "least_direct_gap_slope_with_log_volume_eV": 0.52, "hydrostatic_bulk_modulus_GPa": 16.0}, "ground_state": {"method": "r²SCAN+rVV10", "program": "dft", "energy_above_hull_meV_per_atom": 507, "band_gap_eV": 1.99, "magnetic_order": "none"}, "notes_on_the_results": {"notes": ["With 2% less and more volume (steps of 0.02 in ln V), and the shape and atoms relaxed, the pressure changes by +0.34 and −0.30 GPa, which is a bulk modulus of 16.0 GPa. Each 1% of volume changes a by 0.68%, b by 0.13% and c by 0.29%, and the angles too.", "The r²SCAN+rVV10 gap changes by −10 meV when squeezed and by +11 meV when stretched, so dE/d ln V is 0.53 eV and dE/dP is −33.1 meV per GPa.", "The gap stays direct, so the least direct gap has nearly the same slope.", "A slope of under 1 eV in the volume is within the method's error, so even its sign is unsure.", "The remaining notes are on the crystal's structure and ground state.", "Its volume ends 7% smaller than in the measured structure from which it began."]}, "run_times": {"this_property": ["r²SCAN+rVV10 relaxation in a fixed cell, 9 runs (38 atoms, 105 k-points): from 19 s (1 step) to 55 s (7 steps) on 16 vCPUs, summing to 5.1 min.", "r²SCAN+rVV10 single point with band energies, 3 runs (38 atoms, 24 k-points, bands at 53 k-points): 13 to 15 s each on 16 vCPUs (AMD EPYC), summing to 43 s.", "Together these used 94 vCPU-minutes."]}}